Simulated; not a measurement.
{"step": "CH3CCH* → CH3CC* + H*", "face": "ε-TaN(10-11)", "about": "Part of a network of reactions for the thermal atomic layer deposition of TaN on itself. The slab was cut from the crystal at rev-vdW-DF2's lattice (a = 5.210, c = 2.913 Å), and is 9.2 Å thick, with its lowest 58% of atoms held and N outermost. In rev-vdW-DF2 it had the lowest surface energy of 12 endings with the film's own formula, of 4 low-index faces that aren't polar, each in its smallest cell. In rev-vdW-DF2's tests of this slab with Cl, CO and an adatom, a finer k-mesh than the energies' moved an energy of adsorption by up to 0.02 eV (0.7%), a wider cell (where the site was the same) by 0.006 eV (0.3%), and more held layers by 0.03 eV (1.1%), where the percentages are of those energies' mean size. Vibrations are taken on a rigid slab, so by the reduced mass the stretch of a bond to one of its N, other than H's, can be a quarter or more too low. The film is taken to be this form of the crystal, though it may grow in another, or be amorphous.", "method": "Plane-wave PAW DFT in our DFT code. rev-vdW-DF2 made the structures and vibrations, from starts that learned potentials proposed, and r²SCAN+rVV10, optB88-vdW and RPBE are single points on those structures. optB88-vdW is close kin to rev-vdW-DF2, so their agreement shows little, and RPBE has no dispersion, so it binds large fragments too weakly. A star marks what is adsorbed. Each fragment is alone in its cell on a clean face, where a film that grows is crowded and rough. Energies are electronic, with no zero-point energy unless they say so. The slab is Ta48N48, with its lowest 56 atoms held, in a cell of 1.12 nm² by 25 Å, with a dipole correction. Its k-mesh is 2×2 shifted for structures and 3×3 shifted for energies, which are extrapolated from a Gaussian smearing of 0.2 eV. Each energy had a search for lower electronic states. rev-vdW-DF2's also tested for a magnet, and the other methods have spin only where it found one. Wavenumbers are with the slab held still, so by the reduced mass the stretch of a bond to one of its atoms is too low, by up to about half where that atom is much the lighter. Reactants and products are each at their lowest found, and apart, from runs that aren't among those timed here. Free molecules and solids were relaxed in rev-vdW-DF2 too, in cells and meshes of their own, and each method has one cutoff for them and the slab. Atoms count as bonded within 1.22 times the sum of their covalent radii plus 0.1 Å, and hollows of different stacking aren't told apart.", "search": "The learned potential PET-MAD began 18 scans and 40 guesses with the bonds half made, and refined the lowest, which it also tried at 24 other places. Another learned potential climbed from 32 copies of the lowest tops. DFT tried 2 of the lowest paths, and a lower one may exist. Moves between sites and conformers are taken to be faster than the step. One calculator jumped between all these structures, which is the likely cause of any warning on its trajectory's energy.", "known_errors": ["Against 15 barriers of small molecules on Ru, Rh, Ir and NiAl, derived from measurements (three are those of functionals that match molecular beams, one of them RPBE), the mean absolute error was 0.41 eV (46% of the mean size) in rev-vdW-DF2, 0.50 (55%) in r²SCAN+rVV10, 0.35 (39%) in optB88-vdW and 0.16 (18%) in RPBE. On average rev-vdW-DF2 put the 7 from the gas 0.56 eV (77%) too low, the 5 splittings on the surface 0.29 eV (31%) too low and the 3 recombinations 0.28 eV (22%) too high. In rev-vdW-DF2, 29 differences between them of over 0.2 eV (0.87 on average) were 58% off, and 86% had the right sign. So rev-vdW-DF2 missed our pass mark (0.2 eV and 25%, with differences under 50% off and 85% right in sign). RPBE met it. Trends between faces are barely tested. No measured case had a halogen, a precursor or a large ligand, or was on Mo or a silicide.", "A random 162 steps were searched again on PET-MAD alone, about three times as hard and from another seed. In rev-vdW-DF2 its top was over 0.1 eV lower (about 14% of a typical barrier) in 24, and that much higher in 11. Only 10 of the lower ones were converged saddles that lead to the products, and those were at most 0.5 eV lower.", "As a test of the program alone, VASP made r²SCAN+rVV10 single points on the same structures for 1099 steps of smaller fragments without spin. Its barriers differed from our DFT code's by a mean 0.004 eV (0.6% of their mean size), and by at most 0.03."], "outcome": "The top is a saddle that was converged on DFT's forces, with a negative curvature along its mode. DFT relaxations from its two sides gave the structures before and after it. Those could stop at 0.05 eV/Å, so either may be a shelf and no true minimum.", "top_above_the_reactants_eV": {"rev-vdW-DF2": 1.31, "r²SCAN+rVV10": 1.47, "optB88-vdW": 1.29, "RPBE": 1.3, "range": "0.18 eV, 13% of their mean size (0.18 eV without RPBE)"}, "top_above_the_free_molecule_eV": {"rev-vdW-DF2": -2.22, "r²SCAN+rVV10": -2.41, "optB88-vdW": -2.2, "RPBE": -1.16, "range": "1.25 eV, 63% of their mean size (0.21 eV without RPBE)", "signs": "agree"}, "reaction_energy_eV": {"rev-vdW-DF2": -0.01, "r²SCAN+rVV10": 0.02, "optB88-vdW": 0.01, "RPBE": 0.01, "range": "0.03 eV, of values near zero (0.03 eV without RPBE)", "signs": "too near zero to tell"}, "rates": {"about": "By transition-state theory, at kT/h over the highest in free energy of the top and the two sides, with no tunnelling, diffusion or count of equivalent paths. Where two fragments meet, a constant is per site, and is to be multiplied by both coverages. The adsorbate's atoms vibrate harmonically on a rigid slab, with imaginary modes and those under 50 cm⁻¹ raised to that, which understates the entropy of what is loosely bound.", "°C": [200, 300, 400], "forward": {"rev-vdW-DF2_zero_point_change_to_the_top_eV": -0.14, "rev-vdW-DF2_prefactor_over_the_top_at_300_°C_per_s": "2.6e+13", "log10_rate_constant_per_s": {"rev-vdW-DF2": [0.9, 3.2, 4.8], "r²SCAN+rVV10": [-0.8, 1.8, 3.6], "optB88-vdW": [1.1, 3.4, 4.9], "RPBE": [1.0, 3.3, 4.9], "range": [1.9, 1.6, 1.3], "range_without_RPBE": [1.9, 1.6, 1.3]}}, "backward": {"rev-vdW-DF2_zero_point_change_to_the_top_eV": -0.07, "rev-vdW-DF2_prefactor_over_the_top_at_300_°C_per_s": "2.6e+13", "log10_rate_constant_per_s": {"rev-vdW-DF2": [0.0, 2.4, 4.1], "r²SCAN+rVV10": [-1.3, 1.3, 3.2], "optB88-vdW": [0.5, 2.8, 4.5], "RPBE": [0.4, 2.7, 4.4], "range": [1.8, 1.5, 1.3], "range_without_RPBE": [1.8, 1.5, 1.3]}}, "from_the_gas": {"about": "Of an ideal gas that is trapped at every collision, and then either leaves or takes this step, on 15 sites a nm².", "collisions_per_site_and_s_at_10_Pa": [13000.0, 12000.0, 11000.0], "log10_chance_per_collision": {"rev-vdW-DF2": [0.0, 0.0, 0.0], "r²SCAN+rVV10": [0.0, 0.0, 0.0], "optB88-vdW": [0.0, 0.0, 0.0], "RPBE": [0.0, 0.0, 0.0], "range": [0.0, 0.0, 0.0], "range_without_RPBE": [0.0, 0.0, 0.0]}}}, "in_rev-vdW-DF2": {"apart": {"CH3CCH*": "C to 2 Ta (×2); H to 1 Ta", "CH3CC*": "C to 3 Ta (×2); C to 1 Ta", "H*": "H to 2 Ta"}, "along_the_path": {"before": {"eV_against_the_top_on_the_structures_mesh": -1.22, "parting_C1–H2_Å": 1.11, "bonded": "C to 3 Ta; C to 2 Ta"}, "top": {"eV_against_the_top_on_the_structures_mesh": 0.0, "parting_C1–H2_Å": 1.87, "bonded": "C to 4 Ta; H to 1 Ta; C to 2 Ta"}, "after": {"eV_against_the_top_on_the_structures_mesh": -1.04, "parting_C1–H2_Å": 4.46, "bonded": "C to 3 Ta; H to 2 Ta; C to 2 Ta"}}, "at_the_top": {"bonds_to_the_slab_Å": {"C1–Ta(s)": [2.14, 2.46, 2.77, 2.78], "H2–Ta(s)": [1.89], "C3–Ta(s)": [2.24, 2.38]}, "own_bonds_Å": {"C1–C3": 1.37, "C3–C4": 1.51, "C4–H5": 1.1, "C4–H6": 1.1, "C4–H7": 1.1}, "bader_charge_e": -1.42, "bader_charges_e": {"C1": -0.65, "H2": -0.32, "C3": -0.56, "C4": 0.06, "H5": 0.02, "H6": 0.03, "H7": 0.0}, "work_function_eV": {"clean": 4.28, "with_it": 4.4}, "d_band_centre_of_the_bonded_atoms_when_clean_eV": 0.9, "largest_move_of_a_slab_atom_Å": 0.12, "wavenumbers_cm-1": "818i 126 148 175 250 290 343 383 597 739 896 964 1031 1330 1384 1399 1419 1427 2922 2981 3008", "structure_Å": "C1 0.00 0.00 0.51; H2 0.00 -1.75 1.18; C3 1.01 0.86 0.87; C4 1.94 0.80 2.05; H5 1.37 1.00 2.97; H6 2.40 -0.19 2.13; H7 2.73 1.57 1.98; Ta(s) 1.76 -0.03 -1.21; Ta(s) -1.67 -0.04 -0.83; Ta(s) 0.49 -2.54 -0.46; Ta(s) 0.47 2.56 -0.49"}}, "notes": ["No barrier was sought between the gas and its adsorbed state."], "run_times": ["a search for a fragment's poses with the learned potential PET-MAD (103 atoms): 545 s on 16 vCPUs (AMD EPYC).", "a search for a step's saddles with the learned potential PET-MAD (103 atoms): 541 s on 16 vCPUs (AMD EPYC).", "rev-vdW-DF2 search for a saddle and its ends in our DFT code, with the learned potential PET-MAD choosing the steps (103 atoms): 1,577 s on 16 vCPUs (AMD EPYC).", "rev-vdW-DF2 relaxation of a slab in our DFT code (96 atoms): 72 s on 16 vCPUs (AMD EPYC).", "rev-vdW-DF2 single point on a slab in our DFT code, with a search for lower electronic states, 3 runs (96 to 103 atoms): 51 to 1,028 s each on 16 vCPUs (Intel Xeon).", "r²SCAN+rVV10 single point on a slab in our DFT code, with a search for lower electronic states, 2 runs (96 to 103 atoms): 501 to 514 s each on 16 vCPUs (Intel Xeon).", "optB88-vdW single point on a slab in our DFT code, with a search for lower electronic states, 2 runs (96 to 103 atoms): 78 to 119 s each on 16 vCPUs (AMD EPYC).", "RPBE single point on a slab in our DFT code, with a search for lower electronic states, 2 runs (96 to 103 atoms): 153 to 167 s each on 16 vCPUs (Intel Xeon).", "searches for saddles and their ends with a learned potential, and not DFT (103 atoms): 10 s on one shared H100.", "rev-vdW-DF2 force constants of an adsorbate by finite differences in our DFT code, 2 runs (103 atoms): 523 to 597 s each on 16 vCPUs (AMD EPYC, Intel Xeon)."]}